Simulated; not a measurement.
{"step": "CH2C* + O* → CHC* + OH*", "face": "Cu(111)", "about": "Part of a network of reactions for the thermal atomic layer deposition of Cu on itself. The slab was cut from the crystal at rev-vdW-DF2's lattice (a = 3.608 Å), and is 6.2 Å thick, with its lowest 50% of atoms held. In rev-vdW-DF2's tests of this slab with Cl, CO and an adatom, a finer k-mesh than the energies' moved an energy of adsorption by up to 0.02 eV (1.4%), a wider cell (where the site was the same) by 0.03 eV (2.2%), and more held layers by 0.04 eV (3.0%), where the percentages are of those energies' mean size.", "method": "Plane-wave PAW DFT in our DFT code. rev-vdW-DF2 made the structures and vibrations, from starts that learned potentials proposed, and r²SCAN+rVV10, optB88-vdW and RPBE are single points on those structures. optB88-vdW is close kin to rev-vdW-DF2, so their agreement shows little, and RPBE has no dispersion, so it binds large fragments too weakly. A star marks what is adsorbed. Each fragment is alone in its cell on a clean face, where a film that grows is crowded and rough. Energies are electronic, with no zero-point energy unless they say so. The slab is Cu64, with its lowest 32 atoms held, in a cell of 0.90 nm² by 22.5 Å, with a dipole correction. Its k-mesh is 2×2 shifted for structures and 4×4 shifted for energies, which are extrapolated from a Gaussian smearing of 0.2 eV. Each energy had a search for lower electronic states. rev-vdW-DF2's also tested for a magnet, and the other methods have spin only where it found one. Wavenumbers are with the slab held still, so by the reduced mass the stretch of a bond to one of its atoms is too low, by up to about half where that atom is much the lighter. Reactants and products are each at their lowest found, and apart, from runs that aren't among those timed here. Atoms count as bonded within 1.22 times the sum of their covalent radii plus 0.1 Å, and hollows of different stacking aren't told apart.", "search": "The learned potential PET-MAD began 18 scans and 40 guesses with the bonds half made, and refined the lowest, which it also tried at 24 other places. Another learned potential climbed from 32 copies of the lowest tops. DFT tried 4 of the lowest paths, and a lower one may exist. Moves between sites and conformers are taken to be faster than the step. One calculator jumped between all these structures, which is the likely cause of any warning on its trajectory's energy.", "known_errors": ["Against 15 barriers of small molecules on Ru, Rh, Ir and NiAl, derived from measurements (three are those of functionals that match molecular beams, one of them RPBE), the mean absolute error was 0.41 eV (46% of the mean size) in rev-vdW-DF2, 0.50 (55%) in r²SCAN+rVV10, 0.35 (39%) in optB88-vdW and 0.16 (18%) in RPBE. On average rev-vdW-DF2 put the 7 from the gas 0.56 eV (77%) too low, the 5 splittings on the surface 0.29 eV (31%) too low and the 3 recombinations 0.28 eV (22%) too high. In rev-vdW-DF2, 29 differences between them of over 0.2 eV (0.87 on average) were 58% off, and 86% had the right sign. So rev-vdW-DF2 missed our pass mark (0.2 eV and 25%, with differences under 50% off and 85% right in sign). RPBE met it. Trends between faces are barely tested. No measured case had a halogen, a precursor or a large ligand, or was on Mo or a silicide.", "A random 162 steps were searched again on PET-MAD alone, about three times as hard and from another seed. In rev-vdW-DF2 its top was over 0.1 eV lower (about 14% of a typical barrier) in 24, and that much higher in 11. Only 10 of the lower ones were converged saddles that lead to the products, and those were at most 0.5 eV lower.", "As a test of the program alone, VASP made r²SCAN+rVV10 single points on the same structures for 1099 steps of smaller fragments without spin. Its barriers differed from our DFT code's by a mean 0.004 eV (0.6% of their mean size), and by at most 0.03."], "outcome": "The top is a saddle that was converged on DFT's forces, with a negative curvature along its mode. DFT relaxations from its two sides gave the structures before and after it. Those could stop at 0.05 eV/Å, so either may be a shelf and no true minimum.", "top_above_the_reactants_eV": {"rev-vdW-DF2": 0.75, "r²SCAN+rVV10": 0.81, "optB88-vdW": 0.79, "RPBE": 0.83, "range": "0.08 eV, 10% of their mean size (0.06 eV without RPBE)"}, "reaction_energy_eV": {"rev-vdW-DF2": -0.23, "r²SCAN+rVV10": -0.42, "optB88-vdW": -0.16, "RPBE": -0.07, "range": "0.35 eV, 159% of their mean size (0.26 eV without RPBE)", "signs": "agree"}, "rates": {"about": "By transition-state theory, at kT/h over the highest in free energy of the top and the two sides, with no tunnelling, diffusion or count of equivalent paths. Where two fragments meet, a constant is per site, and is to be multiplied by both coverages. The adsorbate's atoms vibrate harmonically on a rigid slab, with imaginary modes and those under 50 cm⁻¹ raised to that, which understates the entropy of what is loosely bound.", "°C": [200, 300, 400], "forward": {"rev-vdW-DF2_zero_point_change_to_the_top_eV": -0.15, "rev-vdW-DF2_prefactor_over_the_top_at_300_°C_per_s": "4.2e+12", "log10_rate_constant_per_s": {"rev-vdW-DF2": [6.2, 7.4, 8.2], "r²SCAN+rVV10": [5.6, 6.9, 7.8], "optB88-vdW": [5.8, 7.0, 7.9], "RPBE": [5.4, 6.7, 7.6], "range": [0.8, 0.7, 0.6], "range_without_RPBE": [0.6, 0.5, 0.4]}}, "backward": {"rev-vdW-DF2_zero_point_change_to_the_top_eV": -0.12, "rev-vdW-DF2_prefactor_over_the_top_at_300_°C_per_s": "5.0e+12", "log10_rate_constant_per_s": {"rev-vdW-DF2": [3.6, 5.2, 6.3], "r²SCAN+rVV10": [1.0, 3.0, 4.5], "optB88-vdW": [3.9, 5.4, 6.5], "RPBE": [4.5, 5.9, 6.9], "range": [3.5, 2.9, 2.4], "range_without_RPBE": [2.9, 2.4, 2.0]}}}, "in_rev-vdW-DF2": {"apart": {"CH2C*": "C to 3 Cu", "O*": "O to 3 Cu", "CHC*": "C to 3 Cu (×2)", "OH*": "O to 3 Cu"}, "along_the_path": {"before": {"eV_against_the_top_on_the_structures_mesh": -0.71, "parting_C2–H3_Å": 1.1, "forming_H3–O5_Å": 2.91, "bonded": "C to 3 Cu; O to 3 Cu"}, "top": {"eV_against_the_top_on_the_structures_mesh": 0.0, "parting_C2–H3_Å": 1.34, "forming_H3–O5_Å": 1.3, "bonded": "C to 3 Cu; C to 1 Cu; O to 3 Cu"}, "after": {"eV_against_the_top_on_the_structures_mesh": -0.94, "parting_C2–H3_Å": 4.19, "forming_H3–O5_Å": 0.97, "bonded": "C to 3 Cu; C to 2 Cu; O to 3 Cu"}}, "at_the_top": {"bonds_to_the_slab_Å": {"C1–Cu(s)": [1.94, 2.02, 2.05], "C2–Cu(s)": [2.29], "O5–Cu(s)": [1.93, 1.94, 2.16]}, "own_bonds_Å": {"C1–C2": 1.31, "C2–H3": 1.34, "C2–H4": 1.09}, "bader_charge_e": -1.23, "bader_charges_e": {"C1": -0.47, "C2": -0.25, "H3": 0.38, "H4": 0.1, "O5": -1.0}, "work_function_eV": {"clean": 5.02, "with_it": 4.9}, "d_band_centre_of_the_bonded_atoms_when_clean_eV": -2.44, "largest_move_of_a_slab_atom_Å": 0.2, "wavenumbers_cm-1": "1414i 144 165 273 319 340 400 404 527 639 842 1092 1285 1540 3064", "structure_Å": "C1 0.00 0.00 1.37; C2 0.81 -0.64 2.18; H3 0.99 -1.94 1.94; H4 1.37 -0.27 3.05; O5 1.21 -3.06 1.30; Cu(s) 1.39 -0.47 -0.03; Cu(s) -0.03 1.68 0.19; Cu(s) -1.35 -0.47 0.05; Cu(s) 2.63 -2.68 0.05; Cu(s) -0.13 -2.73 -0.06; Cu(s) 1.25 -4.88 0.15"}}, "run_times": ["a search for a fragment's poses with the learned potential PET-MAD (68 atoms): 194 s on 16 vCPUs (Intel Xeon).", "a search for a step's saddles with the learned potential PET-MAD (69 atoms): 411 s on 16 vCPUs (AMD EPYC).", "rev-vdW-DF2 search for a saddle and its ends in our DFT code, with the learned potential PET-MAD choosing the steps, 2 runs (69 atoms): 604 to 1,151 s each on 16 vCPUs (Intel Xeon).", "rev-vdW-DF2 relaxation of a slab in our DFT code (64 atoms): 33 s on 16 vCPUs (AMD EPYC).", "rev-vdW-DF2 single point on a slab in our DFT code, with a search for lower electronic states, 3 runs (64 to 69 atoms): 61 to 427 s each on 16 vCPUs (AMD EPYC, Intel Xeon).", "r²SCAN+rVV10 single point on a slab in our DFT code, with a search for lower electronic states, 2 runs (64 to 69 atoms): 156 to 199 s each on 16 vCPUs (AMD EPYC).", "optB88-vdW single point on a slab in our DFT code, with a search for lower electronic states, 2 runs (64 to 69 atoms): 51 to 71 s each on 16 vCPUs (AMD EPYC).", "RPBE single point on a slab in our DFT code, with a search for lower electronic states, 2 runs (64 to 69 atoms): 42 to 80 s each on 16 vCPUs (AMD EPYC, Intel Xeon).", "searches for saddles and their ends with a learned potential, and not DFT (69 atoms): 6 s on one shared H100.", "rev-vdW-DF2 force constants of an adsorbate by finite differences in our DFT code (69 atoms): 717 s on 16 vCPUs (Intel Xeon)."]}